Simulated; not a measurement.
{"formula": "NbFeRhGa", "space_group": "F-43m", "property": "magnetocrystalline anisotropy and orbital moments", "method": {"name": "r²SCAN with spin–orbit coupling, in the projected form, by second variation, summed by tetrahedra", "program": "dft", "known_error": "On 20 ferromagnetic metals in our tests, given their measured structures and orders, it had the measured easy direction for 16 and the anisotropy constant within a factor of two for 10, but another order can reverse its sign. r²SCAN has no unique form for spins that can tilt. On 60 random magnets with small cells, in the DFT code but with smearing, older PAW data and coarser k-meshes, the spin–orbit part in its multicollinear form, which we trust less, differed from the projected form's by a median of 21%, and had the other sign for 6. In the projected form, second variation came within 10% of self-consistent runs for 56 of the 58 of those that had both."}, "notes": ["The anisotropy is for 0 K, and includes the dipolar energy. We haven't tested the orbital moments against measurements.", "The remaining notes are on the crystal's structure and ground state.", "r²SCAN puts the magnetic metals Cr, Fe and Co too low in energy beside many of their compounds, so one that has been made can seem unstable, most of all where that element is among its competing phases.", "r²SCAN can give a metal moments that are too large, or that the real one lacks, and can choose the wrong order."], "caution": "The crystal's structure or ground state is in some doubt; see the notes after the results.", "structure": {"cell": {"a": 6.106}, "sites": [["Nb", "4a", 0, 0, 0], ["Fe", "4c", 0.25, 0.25, 0.25], ["Rh", "4d", 0.75, 0.75, 0.75], ["Ga", "4b", 0.5, 0.5, 0.5]], "relaxed_in": "r²SCAN", "starting_structure": "a calculated one from the Open Quantum Materials Database"}, "values": {"anisotropy_constant_MJ_per_m3": -0.47, "anisotropy_energy_meV_per_magnetic_atom": -0.17, "easy_plane_at_right_angles_to": "c", "direction_is_clear_of_the_k_point_error": true, "orbital_moments_μB": {"spins along c": {"Fe": 0.039, "Rh": 0.016}, "spins along a": {"Fe": 0.039, "Rh": 0.006}}}, "ground_state": {"method": "r²SCAN", "program": "dft", "energy_above_hull_meV_per_atom": 71, "magnetic_order": "antiferromagnetic"}, "notes_on_the_results": {"notes": ["In the calculated order, spins are opposed in 2/3 of the Fe–Fe pairs at 4.32 Å and in none at 6.11 Å. The real crystal's pattern can be another.", "Spin–orbit coupling is added to the collinear state by second variation. In r²SCAN the spin moments within atomic spheres are Fe ±2.20, Rh ±0.16 μB.", "The spins lie in the plane at right angles to c. Along c they cost 0.169 meV per magnetic atom more, so K = −0.47 MJ/m³, to within about 0.05 from the k-points and how they are summed. The order has less symmetry than the crystal, and this is for the domain whose spins are reversed by the shortest step along [011] and kept by that along [110].", "In meV per magnetic atom, the energy along a less that along c is made of −0.164 from spin–orbit coupling in second variation with smearing, +0.013 from removing the smearing and −0.017 from the dipolar fields between the atoms (without a sample's shape). Half the change in each element's spin–orbit energy is Nb +0.034, Fe −0.148, Rh −0.040, Ga +0.002. That splits what two elements cause together equally between them, and would add up to the first part if second order were exact.", "Orbital moments are means over a site's atoms, projected on orthogonalised (Löwdin) atomic orbitals, in second variation, and positive where parallel to the atom's spin.", "The dipolar part is summed over the spin density of the run without spin–orbit coupling. It leaves out each atom's field on itself, taking an atom to be all the points that lie nearest to it.", "In its projected form, r²SCAN sees the spin density only along the direction that is being tested, so a tilt of the spins away from that direction has no exchange field.", "The finest k-mesh has 3,456 points. The directions' energies are summed on it by tetrahedra, which have no smearing but converge more slowly with the k-mesh. The density, the spin and orbital moments and the elements' shares have a Gaussian smearing of 0.1 eV. The PAW data and the cutoff, of 561 eV, are the defaults of the DFT code.", "The remaining notes are on the crystal's structure and ground state.", "In its magnetic order, a distortion strains the crystal by up to 1.1%, which is averaged out in the structure that is given."]}, "run_times": {"this_property": ["r²SCAN single point (8 atoms, 432 k-points, spin-polarised): 33 s on 4 vCPUs (Intel Xeon).", "NumPy and SciPy, dipolar sum over the spin density: 4 s on 4 vCPUs (Intel Xeon).", "r²SCAN single point with force-theorem magnetic anisotropy, continued from the converged state (8 atoms, 432 k-points, 3,456-point k-mesh for the non-self-consistent bands, spin-polarised): 4.4 min on 4 vCPUs (Intel Xeon).", "Together these used 20 vCPU-minutes."]}}